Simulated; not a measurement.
{"formula": "Sc3MgN", "space_group": "Pm", "property": "relaxed structure and formation energy", "method": {"name": "r²SCAN", "program": "dft", "known_error": "On compounds other than oxides and halides in our tests, it missed measured formation enthalpies by 0.06 eV per atom and volumes by 1.6% on average. Its competing phases and elements may have used one too. Put on one zero, their energies agreed within 0.13 meV per atom in nine of ten, but about one magnetic run in fifty ended in another state."}, "notes": ["DFT took every step of the relaxation. No distortion of lower symmetry was looked for, except any that an order of spins or orbitals brings, so the crystal may be unstable against one.", "The hull is built from a list of measured and predicted phases of these elements, in the same method. Most of those were relaxed by a learned potential and then loosely by DFT, which in a few left the potential's cell as it was.", "In our tests the cohesive energies of 22 transition metals missed by 0.4 eV per atom on average, and a compound carries its elements' errors in proportion.", "The states at the Fermi level are averaged over about 0.1 eV.", "A label such as Sc1 counts that element's sites, in the structure's order.", "The formation energy is relative to hcp Sc (ferromagnetic in r²SCAN, unlike the real metal; the moments lower that metal by about 40 meV per Sc atom), hcp Mg and N₂ molecules."], "caution": "Some of these results are doubtful; see the notes after them.", "structure": {"cell": {"a": 5.567, "b": 3.221, "c": 10.771, "beta": 100.17}, "sites": [["Sc", "1a", 0, 0, 0], ["Sc", "1a", 0.149, 0, 0.4948], ["Sc", "1a", 0.4136, 0, 0.2331], ["Sc", "1a", 0.5745, 0, 0.7363], ["Sc", "1b", 0.5076, 0.5, 0.0032], ["Sc", "1b", 0.9181, 0.5, 0.2316], ["Mg", "1b", 0.0824, 0.5, 0.7449], ["Mg", "1b", 0.6445, 0.5, 0.487], ["N", "1a", 0.7115, 0, 0.1169], ["N", "1b", 0.2067, 0.5, 0.1114]], "relaxed_in": "r²SCAN", "before_relaxation": {"source": "a calculated one from the Alexandria database", "space_group": "Pm", "cell": {"a": 5.6, "b": 3.229, "c": 10.77, "beta": 100.49}, "sites": [["Sc", "1a", 0, 0, 0], ["Sc", "1a", 0.1562, 0, 0.4934], ["Sc", "1a", 0.4124, 0, 0.2324], ["Sc", "1a", 0.5752, 0, 0.7346], ["Sc", "1b", 0.5067, 0.5, 0.0021], ["Sc", "1b", 0.9218, 0.5, 0.2314], ["Mg", "1b", 0.0866, 0.5, 0.7448], ["Mg", "1b", 0.6547, 0.5, 0.4869], ["N", "1a", 0.7091, 0, 0.1157], ["N", "1b", 0.2094, 0.5, 0.111]]}}, "values": {"formation_energy_eV_per_atom": -0.84, "energy_above_hull_meV_per_atom": 61, "cohesive_energy_eV_per_atom": 4.56, "band_gap_eV": 0.0, "states_at_fermi_level_per_eV_per_atom": 0.59, "unenhanced_sommerfeld_coefficient_mJ_per_K2_per_mol_of_atoms": 1.4, "density_g_per_cm3": 3.03, "volume_Å3_per_atom": 19.01, "magnetic_order": "ferrimagnetic", "kind_of_order_is_decided_in_this_method": false, "net_moment_μB_per_formula_unit": 0.15, "dimensions_of_bonding": 3, "is_polar": true, "nearest_neighbours_Å": {"Sc–N": 2.2, "Sc–Sc": 3.05, "Sc–Mg": 3.19}, "neighbours": {"Sc1": "3 N at 2.21 Å, 10 Sc at 3.07 to 3.36 Å and 2 Mg at 3.29 Å", "Sc2 and Sc4": "6 Sc at 3.19 to 3.40 Å and 6 Mg at 3.19 to 3.24 Å", "Sc3": "3 N (1 at 2.25 and 2 at 2.26 Å), 10 Sc at 3.07 to 3.40 Å and 2 Mg at 3.24 Å", "Sc5 and Sc6": "3 N at 2.20 to 2.23 Å, 11 Sc at 3.05 to 3.37 Å and 1 Mg at 3.32 to 3.37 Å", "Mg1 and Mg2": "9 Sc at 3.19 to 3.37 Å and 3 Mg at 3.22 to 3.36 Å", "N1 and N2": "6 Sc at 2.20 to 2.26 Å [NSc₆ octahedron, angles 87 to 95°]"}, "lowest_mixture_of_other_formulas": [{"formula": "Sc4Mg3", "space_group": "I4/mmm", "share_of_atoms": 0.467, "formation_energy_eV_per_atom": -0.036, "structure_is_from": "Alexandria"}, {"formula": "Sc6N5", "space_group": "C2/m", "share_of_atoms": 0.44, "formation_energy_eV_per_atom": -2.002, "structure_is_from": "Alexandria"}, {"formula": "Sc", "share_of_atoms": 0.093}], "energy_above_that_mixture_meV_per_atom": 58}, "notes_on_the_results": {"notes": ["Through their 3 N, Sc1, Sc3, Sc5 and Sc6 each share edges with 3 Sc, and corners with 9 Sc (Sc–N–Sc 91 to 180°). That count leaves out Mg.", "The crystal lies 61 meV per atom above another structure of this formula, one from Alexandria in space group Pm-3m. That structure has a formation energy of −0.901 eV per atom and 18.4 Å³ per atom, and is listed with 5 atoms in its primitive cell. On its own mesh of k-points, that structure's gap is zero in r²SCAN.", "The magnetic order is undecided, since the lowest states are too close to rank with confidence. DFT often gives a metal weak moments that the real one lacks, so this one's may not be real."]}, "run_times": {"relaxation_and_ground_state": ["The learned potential PET-MAD, first guess at the structure, which DFT may not use (10 atoms): 24 s on 4 vCPUs (AMD EPYC).", "r²SCAN single point, 4 runs (10 atoms): from 14 s (180 k-points, light settings) to 42 s (60 k-points, spin-polarised) on 4 vCPUs (AMD EPYC), summing to 1.8 min.", "r²SCAN single point, 28 runs (spin-polarised): from 18 s (10 atoms, 192 k-points, light settings) to 3.1 min (20 atoms, 96 k-points, light settings) on 16 vCPUs (AMD EPYC), summing to 32 min.", "r²SCAN relaxation, 6 runs (spin-polarised): from 26 s (10 atoms, 84 k-points, 4 steps) to 2.1 min (10 atoms, 216 k-points, 9 steps) on 16 vCPUs (AMD EPYC), summing to 8.0 min.", "r²SCAN single point, 12 runs (spin-polarised, light settings): from 88 s (20 atoms, 96 k-points) to 11 min (40 atoms, 48 k-points) on 16 vCPUs (AMD EPYC), summing to 56 min.", "r²SCAN single point with band energies (10 atoms, 486 k-points, bands at 305 k-points, spin-polarised): 2.0 min on 16 vCPUs (AMD EPYC).", "Together these used 26 vCPU-hours."]}}